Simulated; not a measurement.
{"formula": "HoCuS2", "space_group": "Pnma", "property": "elastic stiffness", "method": {"name": "r²SCAN, from the stresses under strains of about 1% with the atoms relaxed, at 0 K", "program": "our DFT code", "known_error": "In our tests of r²SCAN on semiconductors and insulators without moments, the bulk modulus was typically 6% from the measured one (167 crystals), and the shear modulus 4%, mostly too high (57)."}, "notes": ["The constants are the independent ones, in Voigt's notation, with x along a and y in the plane of a and b.", "The first three moduli are a polycrystal's, as Hill's means of Reuss's and Voigt's bounds, and they give the sound speeds and the Debye temperature. The hydrostatic bulk modulus is a single crystal's, in the limit of zero pressure. The minimum conductivity is Cahill's estimate of what vibrations alone would carry in the same solid fully disordered, at high temperature, and isn't the crystal's.", "An elastically stable crystal can still have unstable vibrations.", "With 4f held in the core, any softening from those electrons' order or their response to a strain is left out. In our tests on 19 such crystals of trivalent lanthanides, eight of them elements, the bulk modulus was typically 4% from the measured one.", "The remaining notes are on the crystal's structure and ground state.", "Ho is calculated as trivalent, with its 4f electrons held in the core, so their moment and levels are left out. Its PAW file is pslibrary's, regenerated with an added f projector that was set by agreement with VASP.", "r²SCAN puts Cu's and Ag's filled d levels too high, so such a compound's gap is typically 0.6 to 1.1 eV too narrow, and can close."], "structure": {"cell": {"a": 13.345, "b": 3.925, "c": 6.225}, "sites": [["Ho", "4c", 0.1341, 0.25, 0.0007], ["Cu", "4c", 0.4562, 0.25, 0.1228], ["S", "4c", 0.2964, 0.25, 0.258], ["S", "4c", 0.4605, 0.25, 0.7453]], "relaxed_in": "r²SCAN", "starting_structure": "a calculated one from the Materials Project"}, "values": {"bulk_modulus_GPa": 79.9, "shear_modulus_GPa": 33.9, "young_modulus_GPa": 89.0, "poisson_ratio": 0.31, "elastically_stable": true, "elastic_constants_GPa": {"C11": 116, "C12": 48.3, "C13": 63.9, "C22": 140, "C23": 50.6, "C33": 140, "C44": 25.5, "C55": 45.2, "C66": 26.5}, "density_g_per_cm3": 5.96, "hydrostatic_bulk_modulus_GPa": 79.6, "bulk_modulus_bounds_GPa": [79.6, 80.1], "shear_modulus_bounds_GPa": [32.8, 35.0], "universal_anisotropy_index": 0.34, "bulk_over_shear_modulus": 2.36, "young_moduli_along_x_y_z_GPa": [81.6, 114, 99.9], "linear_compressibilities_along_x_y_z_per_TPa": [5.04, 4.21, 3.33], "longitudinal_sound_speed_km_per_s": 4.58, "transverse_sound_speed_km_per_s": 2.38, "mean_sound_speed_km_per_s": 2.67, "debye_temperature_K": 291, "minimum_lattice_thermal_conductivity_W_per_m_K": 0.7}, "ground_state": {"method": "r²SCAN", "program": "our DFT code", "energy_above_hull_meV_per_atom": 0, "magnetic_order_without_4f_moments": "none"}, "notes_on_the_results": {"notes": ["The remaining notes are on the crystal's structure and ground state.", "The crystal's relaxation began in space group P2_12_12_1 with 16 atoms in the primitive cell, and ended within 0.03 Å of the higher symmetry of space group Pnma."]}, "run_times": {"this_property": ["Our DFT code, r²SCAN relaxation in a fixed cell for the elastic constants, 7 runs (16 atoms, 64 k-points): from 8 s (1 step) to 33 s (5 steps) on 16 vCPUs (Intel Xeon), summing to 2.7 min."]}}